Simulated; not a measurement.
{"formula": "Ti4CN", "space_group": "P2_1/c", "property": "plasma frequency and Fermi velocity", "method": {"name": "r²SCAN", "program": "The DFT code and BoltzTraP2 26.3.1", "known_error": "In our tests on 28 metals, its plasma frequencies missed the measured ones by 13% in the median and were mostly too high, most of all in the magnets Fe and FeSn, at 1.7 and 2.6 times the measured."}, "notes": ["BoltzTraP2 interpolated the bands from 1078 irreducible k-points. The sums over the Fermi surface are at 300 K, without spin–orbit coupling. The plasma frequency is Drude's, unscreened. All electrons are taken to have one mean free path λ, which isn't calculated. Correlations that make electrons heavier are left out."], "structure": {"cell": {"a": 5.85, "b": 4.971, "c": 5.851, "beta": 116.53}, "sites": [["Ti", "4e", 0.1537, 0.2013, 0.3551], ["Ti", "4e", 0.3562, 0.7019, 0.6529], ["C", "2a", 0, 0, 0], ["N", "2d", 0.5, 0, 0.5]], "relaxed_in": "r²SCAN", "starting_structure": "a calculated one from the Alexandria database"}, "values": {"plasma_frequency_eV": 3.43, "rms_fermi_velocity_1e5_m_per_s": 3.27, "resistivity_times_mean_free_path_1e-16_ohm_m2": 14.4, "lowest_plasma_frequency_eV": 3.26, "highest_plasma_frequency_eV": 3.52, "resistivity_times_mean_free_path_along_best_axis_1e-16_ohm_m2": 12.5, "resistivity_times_mean_free_path_along_worst_axis_1e-16_ohm_m2": 16.7}, "ground_state": {"method": "r²SCAN", "program": "dft", "energy_above_hull_meV_per_atom": 0, "magnetic_order": "none"}, "notes_on_the_results": {"notes": ["The plasma frequency is 3.52 eV at 27° from the normal to the bc plane, 3.49 along b and 3.26 at 27° from c, with a root mean square of 3.43.", "The resistivity times λ is 12.5 × 10⁻¹⁶ Ω m² at 32° from the normal to the ab plane, 14.7 along b and 16.7 at 32° from a, with a harmonic mean of 14.4."]}, "run_times": {"this_property": ["r²SCAN single point with band energies, 4 runs (12 atoms, 288 k-points): from 46 s (bands at 320 k-points) to 3.5 min (bands at 402 k-points) on 4 vCPUs (Intel Xeon), summing to 8.7 min.", "r²SCAN single point with band energies (12 atoms, 288 k-points, bands at 320 k-points): 12 s on 16 vCPUs (AMD EPYC).", "BoltzTraP2, band interpolation and Boltzmann transport, 3 runs (12 atoms, 6 bands): from 3 s (148 irreducible k-points) to 7 s (1,078 irreducible k-points) on 4 vCPUs (Intel Xeon), summing to 14 s.", "Together these used 39 vCPU-minutes."]}}